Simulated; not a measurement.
{"formula": "V4O3F9", "space_group": "P1", "property": "magnetic ground state among collinear orders", "method": {"name": "r²SCAN+U (U = 1 eV on V)", "program": "dft", "known_error": "On oxides and halides with a U in our tests, it told rightly whether a magnet has a net moment or is an antiferromagnet in 158 of 184, missed measured ordered moments by 0.3 μB on average, and gave an order to 10 of 11 that really have none. Its competing phases and elements may have used any of our builds. Put on one zero, their energies agreed within 0.13 meV per atom in nine of ten, but about one magnetic run in fifty ended in another state."}, "notes": ["The moments are spins alone, and a site's is that within a sphere whose radius is about 0.4 of its atom's shortest bond.", "A label such as V1 counts that element's sites, in the structure's order.", "In our tests on five chlorides and bromides, the gap in r²SCAN with a U was up to 1.5 eV too narrow. We have tested no fluoride, whose gap may be several eV too narrow."], "caution": "Some of these results are doubtful; see the notes after them.", "values": {"magnetic_order": "ferrimagnetic", "kind_of_order_is_decided_in_this_method": false, "net_moment_μB_per_formula_unit": 0.0, "site_moments_μB": {"V1": 0.85, "V2": -0.88, "V3": -0.83, "V4": 0.83, "V5": 0.83, "V6": -0.86, "V7": 1.38, "V8": -1.33, "O1": -0.15, "O2": -0.18, "O3": 0.19, "O4": 0.18, "O5": -0.17, "O6": 0.15}, "list_of_orders": [{"order": "spins opposed in none of the V4–V5 pairs at 3.46 Å, none of the V3–V6 pairs at 3.47 Å, none of the V1–V3 pairs at 3.65 Å, all of the V2–V4 pairs at 3.71 Å and none of the V1–V3 pairs at 3.78 Å", "energy_meV_per_magnetic_atom": -0.3}, {"order": "the ground state's order (spins opposed in none of the V4–V5 pairs at 3.46 Å, none of the V3–V6 pairs at 3.47 Å, all of the V1–V3 pairs at 3.65 Å, all of the V2–V4 pairs at 3.71 Å and all of the V1–V3 pairs at 3.78 Å)", "energy_meV_per_magnetic_atom": -0.2}, {"order": "parallel spins", "energy_meV_per_magnetic_atom": 0}, {"order": "spins opposed in all of the V4–V5 pairs at 3.46 Å, all of the V3–V6 pairs at 3.47 Å, all of the V1–V3 pairs at 3.65 Å, all of the V2–V4 pairs at 3.71 Å and all of the V1–V3 pairs at 3.78 Å", "energy_meV_per_magnetic_atom": 70}]}, "structure": {"cell": {"a": 5.121, "b": 5.287, "c": 17.101, "alpha": 88.97, "beta": 81.78, "gamma": 61.18}, "sites": [["V", "1a", 0, 0, 0], ["V", "1a", 0.0047, 0.5281, 0.4982], ["V", "1a", 0.2401, 0.3974, 0.1293], ["V", "1a", 0.2696, 0.8754, 0.6306], ["V", "1a", 0.5294, 0.2969, 0.7506], ["V", "1a", 0.5506, 0.7617, 0.2524], ["V", "1a", 0.767, 0.6456, 0.8753], ["V", "1a", 0.7753, 0.1082, 0.3774], ["O", "1a", 0.3066, 0.6059, 0.6865], ["O", "1a", 0.6739, 0.4643, 0.7935], ["O", "1a", 0.6839, 0.9458, 0.2932], ["O", "1a", 0.8268, 0.8015, 0.4419], ["O", "1a", 0.8648, 0.8229, 0.958], ["O", "1a", 0.8814, 0.5754, 0.1679], ["F", "1a", 0.1876, 0.4205, 0.8361], ["F", "1a", 0.1942, 0.9085, 0.336], ["F", "1a", 0.1991, 0.2171, 0.0393], ["F", "1a", 0.2164, 0.7132, 0.5378], ["F", "1a", 0.2327, 0.2031, 0.5635], ["F", "1a", 0.2497, 0.697, 0.0637], ["F", "1a", 0.3155, 0.0488, 0.1841], ["F", "1a", 0.3328, 0.087, 0.7094], ["F", "1a", 0.348, 0.8718, 0.915], ["F", "1a", 0.3509, 0.3212, 0.4163], ["F", "1a", 0.3745, 0.5309, 0.2118], ["F", "1a", 0.6917, 0.1757, 0.0896], ["F", "1a", 0.701, 0.6924, 0.5906], ["F", "1a", 0.7409, 0.4299, 0.3167], ["F", "1a", 0.7414, 0.9393, 0.8055], ["F", "1a", 0.7911, 0.3506, 0.9446], ["F", "1a", 0.8374, 0.1147, 0.6593], ["F", "1a", 0.8436, 0.2922, 0.4679]], "relaxed_in": "r²SCAN+U (U = 1 eV on V)", "starting_structure": "a calculated one from the Materials Project"}, "ground_state": {"method": "r²SCAN+U", "program": "dft", "energy_above_hull_meV_per_atom": 3}, "notes_on_the_results": {"notes": ["By their coarse meshes of k-points, the list's energies can be several meV off.", "The magnetic order is undecided, since the lowest states are too close to rank with confidence. One of them has a net moment of 5.0 μB per formula unit, and the values are for another. Spins are parallel out to 3.54 Å, and opposed in all of the V1–V3 pairs at 3.65 Å and in none of the V4–V5 pairs at 3.65 Å. The pairs that O or F bridges at over 140° are V–O–V at 3.47 Å (152 to 157°) and 3.53 Å (160 to 161°), all parallel; and V–F–V at 3.65 to 3.87 Å (140 to 157°), 1/3 opposed.", "This is the lowest state found from 55 collinear starts. The list's distances and energies, per V, are from rougher runs with fewer k-points, on the structure relaxed from parallel spins. With the full k-points, and relaxed only where that promised a gain, this state lies 0.2 meV per V below parallel spins. Relaxing this order promised next to no gain, so its structure is the one to which the parallel start relaxed. The order that is lowest in the list has no final run to set against this one, so the pattern of the opposed spins is in doubt. In the rougher runs, an opposed order at +1.3 meV per V has a gap in r²SCAN+U that is 0.20 eV wider than parallel spins'. The list leaves out further states, from +0.1 up.", "The electrons with a U may settle in several states, and this is the lowest that a search found in this cell."]}}